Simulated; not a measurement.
{"property": "core-level binding energies and their shifts (XPS)", "surface": "bare Si(100), with buckled dimers (p(2×2))", "species": "Cr(CO)6 (hexacarbonylchromium), adsorbed whole. 2 of its O are each bonded to 1 Si of the surface; 1 of its C is bonded to 1 Si of the surface.", "structure_from": "r²SCAN+rVV10 in our DFT code relaxed it, after a search with a learned potential. It's the lowest structure found in which the adsorbate stays whole, and its reactions, which may lead lower, weren't searched for. In that functional it lies at -0.71 eV from the clean slab and the free adsorbate.", "series": ["Core levels after adsorption of the metal carbonyls on bare Si(100), with buckled dimers (p(2×2)), changing the metal", "Core levels after adsorption of Cr(CO)6 on Si(100), changing how the surface is ended"], "slab": "The slab was cut from the bulk crystal, with 7 atomic layers and an H-capped back. The lowest 2 layers and their H are held. Here its cell has 56 Si, 16 H, Cr, 6 C and 6 O in all, on 1.18 nm², which makes 0.85 of the added species per nm². The p(2×2) buckling stands in for the real face's closely related c(4×2).", "definition": "A binding energy is the energy that takes one electron out of that atom's core shell, with the other electrons relaxed and the nuclei held, as in the main line of an X-ray photoelectron spectrum (XPS). It counts from the clean face's vacuum level, with the substrate's own lines held where they are on the clean face, as spectra are aligned in practice. A measured spectrum counts from the sample's Fermi level, and so lies several eV lower, so it's the distances between the lines here, the substrate's included, that compare with one. A shift is this line less the other, so that a positive one is a higher binding energy. Its initial-state part is the change in the depth of the shell's Kohn–Sham level without a hole, and its final-state part is the rest, which is negative where the hole is better screened. Satellites, multiplets and vibrations are left out.", "method": "Plane-wave PAW DFT in VASP 6.6.1, in r²SCAN, HSE06 and PBEsol, all on that one structure, with a cutoff of 450 eV, real-space projectors, Gaussian smearing of 0.05 eV, a shifted 2×2 mesh, and the Coulomb kernel cut off across the vacuum. The PAW files are Si_GW, H, Cr_sv, C and O. Each energy is the difference of two self-consistent total energies, with and without the hole (ΔSCF). The hole is spherical and has no spin, and the rest of the core is frozen. The runs have no spin. The electron leaves the slab. Our own classical correction turns the thin slab, with a hole in every cell, into a thick solid with one hole. It treats the hole as a charge in a layered dielectric (after Komsa and Pasquarello, Phys. Rev. Lett. 110, 095505, 2013), whose permittivity is the slab's own answer to a field in r²SCAN. With a hole the bands' fillings are held, with few or no empty bands, so VASP's warnings of too few bands and of their order are expected. The energy is minimised until a step gains under 3 meV, or for at most 16 steps (twice, if those still gain over 30), in PBEsol from the ground state's orbitals, and then in each other functional from the last one's. That aims at the state which grows out of the ground state, though where the hole pulls an empty level down, electrons can drift into it. HSE06 took one point of that mesh, plus r²SCAN's change from there to the whole mesh. Charges are Bader's, from critic2, and count the hole's own. They're only a rough guide to a shift, since a hole makes its atom's basin swell, and the border between two atoms of one element moves easily. So a species' gain of Bader electrons overstates what the hole draws from the slab, most of all where its atom is bonded to the surface. A bond here is a distance within about 0.4 Å of the sum of two covalent radii.", "scale": "The calculation gives only differences, so each functional is made to match one measured line of each element, which no shift depends on: Cr 2p3/2 at 574.26 eV from the Fermi level in chromium (as given by NIST Technical Note 1289), with HSE06 made to match r²SCAN on Cr(CO)6 gas instead; O 1s at 539.9 eV in H2O gas (as given by Ozaki et al., 2016); C 1s at 290.84 eV in CH4 gas (as given by Wang and Chong, 2025); Si 2p3/2 at 107.1 eV in SiH4 gas (our estimate from the 107.3 eV that Ozaki et al., 2016 give for Si 2p, which we take for the doublet's centre). ", "known_errors": "Our lab check was on bare and ended faces of Si, Ge, diamond and SiC, small organic molecules on Si and Ge, and bare III–V faces. r²SCAN missed 31 measured shifts between two lines of one element in one sample by 0.12 eV on average, or 25% of their mean size (HSE06 by 0.12 eV and PBEsol by 0.14 eV), and by 0.6 at most, and had the right sign in 24 of the 25 of 0.2 eV or more. It missed 6 distances between lines of unlike elements by 0.17 eV on average, or 0.06% (HSE06 by 0.16 eV and PBEsol by 0.24 eV), and by 0.3 at most. In a change of those from one species or surface to another it missed by 0.23 eV, or 25% of the changes' mean size. That met our own marks. It had no case like this one, with such a species on this sort of substrate, so these values' errors may be larger. A transition metal's own line in a compound is less sure: r²SCAN missed 6 measured shifts of Ti, Cr, Fe and Co between gases by 0.45 eV on average, or 18% (HSE06 by 0.30 eV). The scale of Cr is set in a metallic crystal, and carries over to other materials less well. On such scales r²SCAN's binding energies of gases were off from measurements by -0.1 to +0.1 eV for Sn, -1.2 to -0.3 eV for Ti, -1.1 to -0.3 eV for Cr, +0.3 to +0.4 eV for Fe and +0.2 to +0.9 eV for Co (at most 0.3%), and no other element was tested. A distance between such a line and another element's has that error too, and shifts between like compounds should be surer. On the molecules by which we chose the PAW files, r²SCAN's shifts differed on average from those of all-electron PySCF, whose whole core relaxes, by 0.07 eV for Cr (1%; 2 molecules; 0.01 eV in the final-state part alone), 0.03 eV for O (2%; 8 molecules; 0.05 eV in the final-state part alone), 0.05 eV for C (1%; 10 molecules; 0.03 eV in the final-state part alone) and 0.18 eV for Si (7%; 6 molecules; 0.11 eV in the final-state part alone). In tests on a few insulators and semiconductors, a line moved by 0.03 eV on average and 0.16 at most with the holes twice as far apart, at the same coverage (21 holes, in PBEsol); by 0.03 eV on average and 0.10 at most with a thicker slab (9 holes, in PBEsol); by 0.01 eV on average and 0.08 at most with a finer k-mesh (15 holes, in PBEsol); by 0.03 eV on average and 0.13 at most with a cutoff of 600 eV and exact projectors (9 holes, in r²SCAN). No shift of a surface species from a free molecule was checked against measurements, and such a one also has the error of the face's vacuum level. The lines are for this coverage, and include the field of the species in the other cells. In three PBEsol tests outside metals, a quarter of the coverage moved a line by 0.14 to 0.37 eV, or 14 to 27% of the species' change to the vacuum level. A line also depends on its structure: bonds 0.02 Å shorter moved one molecule's Hf 4f by 0.22 eV.", "substrate": {"about": "Its own lines are of a hole on one atom near the clean slab's middle, which is only 4 Å under its outermost atoms, moved by their initial-state shifts to the mean of that element's atoms there.", "binding_energy_eV": {"Si 2p3/2": {"r²SCAN": 104.24, "HSE06": 104.29, "PBEsol": 104.34}}, "standard_deviation_of_those_atoms'_levels_in_r²SCAN_eV": {"Si": 0.17}, "electronic_permittivity_in_the_slab's_middle_in_r²SCAN": 12.6, "change_of_the_vacuum_level_from_the_clean_face's_in_r²SCAN_eV": -0.05}, "lines": [{"line": "Cr 2p3/2", "atom": "Cr1", "which_is": "Cr in Cr(CO)6, bonded to 6 C", "atoms_like_it_with_itself": 1, "bond_lengths_ang": {"C": [1.8, 1.89, 1.9, 1.9, 1.93, 2.01]}, "height_over_the_clean_face's_outermost_heavy_atom_ang": 2.9, "doubt": "Its energy was slow to settle, probably as electrons drifted into a level that the hole pulls down. So every functional's value may include some or all of that transfer, and a measured line may be split, or lie higher. ", "binding_energy_eV": {"r²SCAN": 580.14, "HSE06": 580.25, "PBEsol": 580.06}, "shifts": [{"from": "free Cr(CO)6's Cr bonded to 6 C", "eV": {"r²SCAN": -1.52, "HSE06": -1.42, "PBEsol": -1.64}, "initial-state_part_in_r²SCAN_eV": 0.15, "final-state_part_in_r²SCAN_eV": -1.67}], "in_r²SCAN": {"bader_charge_without_and_with_the_hole_e": [1.23, 0.99], "species'_gain_of_bader_electrons_with_the_hole": 0.28, "correction_for_the_hole's_images_already_included_eV": 3.0}}, {"line": "O 1s", "atom": "O2", "which_is": "O in Cr(CO)6, bonded to C, and to Si of the surface", "atoms_like_it_with_itself": 1, "bond_lengths_ang": {"C": [1.31], "surface Si": [1.83]}, "height_over_the_clean_face's_outermost_heavy_atom_ang": 1.3, "doubt": "Its energy was slow to settle, probably as electrons drifted into a level that the hole pulls down. So every functional's value may include some or all of that transfer, and a measured line may be split, or lie higher. ", "binding_energy_eV": {"r²SCAN": 537.31, "HSE06": 537.26, "PBEsol": 537.32}, "shifts": [{"from": "free Cr(CO)6's O bonded to C", "eV": {"r²SCAN": -2.6, "HSE06": -2.64, "PBEsol": -2.58}, "initial-state_part_in_r²SCAN_eV": -0.24, "final-state_part_in_r²SCAN_eV": -2.36}], "in_r²SCAN": {"bader_charge_without_and_with_the_hole_e": [-1.31, -0.82], "species'_gain_of_bader_electrons_with_the_hole": 0.35, "correction_for_the_hole's_images_already_included_eV": 2.76}}, {"line": "O 1s", "atom": "O3", "which_is": "O in Cr(CO)6, bonded to C, and to Si of the surface", "atoms_like_it_with_itself": 1, "bond_lengths_ang": {"C": [1.2], "surface Si": [1.95]}, "height_over_the_clean_face's_outermost_heavy_atom_ang": 1.3, "doubt": "Its energy was slow to settle, probably as electrons drifted into a level that the hole pulls down. So every functional's value may include some or all of that transfer, and a measured line may be split, or lie higher. ", "binding_energy_eV": {"r²SCAN": 538.8, "HSE06": 538.71, "PBEsol": 538.73}, "shifts": [{"from": "free Cr(CO)6's O bonded to C", "eV": {"r²SCAN": -1.11, "HSE06": -1.19, "PBEsol": -1.17}, "initial-state_part_in_r²SCAN_eV": 0.84, "final-state_part_in_r²SCAN_eV": -1.95}], "in_r²SCAN": {"bader_charge_without_and_with_the_hole_e": [-1.35, -0.84], "species'_gain_of_bader_electrons_with_the_hole": 0.22, "correction_for_the_hole's_images_already_included_eV": 2.89}}, {"line": "C 1s", "atom": "C4", "which_is": "C in Cr(CO)6, bonded to O and Cr, and to Si of the surface", "atoms_like_it_with_itself": 1, "bond_lengths_ang": {"O": [1.31], "Cr": [2.01], "surface Si": [1.96]}, "height_over_the_clean_face's_outermost_heavy_atom_ang": 1.3, "rerun": "So r²SCAN and HSE06 were run again from r²SCAN's own ground state, which stops sooner, with less of that transfer, and those are the values here. Where a transfer is real, the first value may be the better one. PBEsol's correction for the images takes the new dipole too. At first r²SCAN gave 290.50 eV.", "doubt": "Its energy was slow to settle, probably as electrons drifted into a level that the hole pulls down. So every functional's value may include some or all of that transfer, and a measured line may be split, or lie higher. ", "binding_energy_eV": {"r²SCAN": 290.66, "HSE06": 290.88, "PBEsol": 290.73}, "shifts": [{"from": "free Cr(CO)6's C bonded to O and Cr", "eV": {"r²SCAN": -2.9, "HSE06": -3.05, "PBEsol": -2.84}, "initial-state_part_in_r²SCAN_eV": -0.06, "final-state_part_in_r²SCAN_eV": -2.84}], "in_r²SCAN": {"bader_charge_without_and_with_the_hole_e": [-0.05, -0.53], "species'_gain_of_bader_electrons_with_the_hole": 0.44, "correction_for_the_hole's_images_already_included_eV": 2.86}}, {"line": "O 1s", "atom": "O5", "which_is": "O in Cr(CO)6, bonded to C", "atoms_like_it_with_itself": 4, "bond_lengths_ang": {"C": [1.14]}, "height_over_the_clean_face's_outermost_heavy_atom_ang": 4.1, "doubt": "Its energy was slow to settle, probably as electrons drifted into a level that the hole pulls down. So every functional's value may include some or all of that transfer, and a measured line may be split, or lie higher. ", "binding_energy_eV": {"r²SCAN": 538.61, "HSE06": 538.65, "PBEsol": 538.52}, "shifts": [{"from": "free Cr(CO)6's O bonded to C", "eV": {"r²SCAN": -1.3, "HSE06": -1.26, "PBEsol": -1.38}, "initial-state_part_in_r²SCAN_eV": 0.05, "final-state_part_in_r²SCAN_eV": -1.35}], "in_r²SCAN": {"bader_charge_without_and_with_the_hole_e": [-1.14, -0.68], "species'_gain_of_bader_electrons_with_the_hole": 0.23, "range_of_the_like_atoms'_initial-state_shifts_from_this_one_eV": [-0.09, 0.34], "correction_for_the_hole's_images_already_included_eV": 3.13}}, {"line": "C 1s", "atom": "C6", "which_is": "C in Cr(CO)6, bonded to O and Cr", "atoms_like_it_with_itself": 5, "bond_lengths_ang": {"O": [1.15], "Cr": [1.89]}, "height_over_the_clean_face's_outermost_heavy_atom_ang": 2.1, "doubt": "Its energy was slow to settle, probably as electrons drifted into a level that the hole pulls down. So every functional's value may include some or all of that transfer, and a measured line may be split, or lie higher. ", "binding_energy_eV": {"r²SCAN": 291.95, "HSE06": 292.36, "PBEsol": 291.9}, "shifts": [{"from": "free Cr(CO)6's C bonded to O and Cr", "eV": {"r²SCAN": -1.61, "HSE06": -1.56, "PBEsol": -1.66}, "initial-state_part_in_r²SCAN_eV": 0.08, "final-state_part_in_r²SCAN_eV": -1.69}], "in_r²SCAN": {"bader_charge_without_and_with_the_hole_e": [0.92, 0.36], "species'_gain_of_bader_electrons_with_the_hole": 0.26, "range_of_the_like_atoms'_initial-state_shifts_from_this_one_eV": [-0.11, 0.55], "correction_for_the_hole's_images_already_included_eV": 3.0}}, {"line": "Si 2p3/2", "atom": "Si7", "which_is": "surface Si bonded to 3 Si, and to O of the species", "atoms_like_it_with_itself": 1, "bond_lengths_ang": {"Si": [2.33, 2.35, 2.35], "species O": [1.83]}, "height_over_the_clean_face's_outermost_heavy_atom_ang": -0.5, "binding_energy_eV": {"r²SCAN": 104.92, "HSE06": 105.02, "PBEsol": 104.94}, "shifts": [{"from": "the substrate's own line", "eV": {"r²SCAN": 0.68, "HSE06": 0.72, "PBEsol": 0.6}, "initial-state_part_in_r²SCAN_eV": 0.57, "final-state_part_in_r²SCAN_eV": 0.11}], "in_r²SCAN": {"bader_charge_without_and_with_the_hole_e": [0.4, -0.51], "correction_for_the_hole's_images_already_included_eV": 2.56}}, {"line": "Si 2p3/2", "atom": "Si8", "which_is": "surface Si bonded to 3 Si, and to O of the species", "atoms_like_it_with_itself": 1, "bond_lengths_ang": {"Si": [2.35, 2.35, 2.4], "species O": [1.95]}, "height_over_the_clean_face's_outermost_heavy_atom_ang": -0.4, "doubt": "Its energy was slow to settle, probably as electrons drifted into a level that the hole pulls down. So every functional's value may include some or all of that transfer, and a measured line may be split, or lie higher. ", "binding_energy_eV": {"r²SCAN": 105.31, "HSE06": 105.43, "PBEsol": 105.32}, "shifts": [{"from": "the substrate's own line", "eV": {"r²SCAN": 1.07, "HSE06": 1.13, "PBEsol": 0.98}, "initial-state_part_in_r²SCAN_eV": 1.0, "final-state_part_in_r²SCAN_eV": 0.07}], "in_r²SCAN": {"bader_charge_without_and_with_the_hole_e": [0.12, -0.6], "correction_for_the_hole's_images_already_included_eV": 2.55}}, {"line": "Si 2p3/2", "atom": "Si9", "which_is": "surface Si bonded to 3 Si, and to C of the species", "atoms_like_it_with_itself": 1, "bond_lengths_ang": {"Si": [2.33, 2.33, 2.34], "species C": [1.96]}, "height_over_the_clean_face's_outermost_heavy_atom_ang": -0.5, "binding_energy_eV": {"r²SCAN": 104.31, "HSE06": 104.39, "PBEsol": 104.38}, "shifts": [{"from": "the substrate's own line", "eV": {"r²SCAN": 0.06, "HSE06": 0.09, "PBEsol": 0.04}, "initial-state_part_in_r²SCAN_eV": 0.0, "final-state_part_in_r²SCAN_eV": 0.06}], "in_r²SCAN": {"bader_charge_without_and_with_the_hole_e": [0.44, -0.86], "correction_for_the_hole's_images_already_included_eV": 2.58}}], "agreement_of_the_functionals": {"shifts_whose_sign_they_agree_on": 8, "shifts_whose_sign_they_disagree_on": 0, "other_shifts_within_0.1_eV_of_zero_in_one_or_more": 1, "their_mean_span": "0.13 eV, or 9% of the shifts' mean size"}, "clean_face's_top_atoms'_binding_energies_in_r²SCAN_eV": ["Si bonded to 3 Si, 0.0 Å deep: 103.74", "Si bonded to 4 Si, 1.5 Å deep: 104.27", "Si bonded to 3 Si, 0.7 Å deep: 104.46"], "structure": {"about": "In Å, with z along the outward normal. The atoms with lines are numbered, and the rest of the species and the slab's nearest atoms follow.", "cell_ang": [[10.872, 0.0, 0.0], [0.0, 10.872, 0.0], [0.0, 0.0, 25.0]], "atoms": ["Cr1 0.00 0.00 0.00", "O2 -0.98 2.26 -1.65", "O3 -1.60 -1.97 -1.58", "C4 -0.19 1.22 -1.59", "O5 -2.54 1.21 1.17", "C6 1.55 -0.77 -0.75", "Si7 -1.15 2.68 -3.42", "Si8 -2.33 -1.58 -3.35", "Si9 0.47 1.00 -3.42", "C -0.98 -1.21 -0.91", "C 0.22 -1.06 1.56", "O 0.32 -1.70 2.50", "C 1.03 1.49 0.67", "O 1.63 2.40 0.98", "C -1.58 0.77 0.73", "O 2.46 -1.26 -1.24", "Si -0.42 -0.86 -4.50", "Si 2.39 1.90 -4.41", "Si -0.16 4.60 -4.34", "Si -3.17 -3.55 -4.33", "Si -3.05 1.69 -4.38", "Si -3.96 0.11 -2.83", "Si -4.38 -2.23 -5.87", "Si 1.02 3.22 -5.87", "Si -1.72 0.50 -5.92", "Si -5.56 -0.84 -4.34", "Si -6.39 -2.90 -3.63"]}, "run_times": ["the ground state of a slab in VASP, in PBEsol and then r²SCAN, with its answer to a field (85 atoms): 539 s on 16 vCPUs (AMD EPYC).", "the ground state of a slab in VASP, in PBEsol and then r²SCAN and then HSE06 (85 atoms): 727 s on 16 vCPUs (AMD EPYC).", "a core hole of a slab in VASP, in PBEsol and then r²SCAN, 9 runs (85 atoms): 280 to 512 s each on 16 vCPUs (AMD EPYC, Intel Xeon).", "a core hole of a slab in VASP, in PBEsol and then r²SCAN and then HSE06, 9 runs (85 atoms): 373 to 758 s each on 16 vCPUs (AMD EPYC, Intel Xeon).", "a core hole of a slab in VASP, in r²SCAN (85 atoms): 901 s on 16 vCPUs (AMD EPYC).", "a core hole of a slab in VASP, in r²SCAN and then HSE06 (85 atoms): 658 s on 16 vCPUs (AMD EPYC)."]}